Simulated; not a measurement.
{"formula": "C28H24HgN2O2S2", "space_group": "P-1", "property": "spin–orbit splittings at the band edges", "method": {"name": "r²SCAN with spin–orbit coupling", "program": "dft", "known_error": "In our tests on 11 semiconductors with no atom heavier than tellurium, r²SCAN's split-off energies were typically 5% under the measured ones (in Carrier and Wei, arXiv:cond-mat/0403409), while its gaps are usually too narrow, and its spin splittings have had only one test against measurement (Sakano et al., arXiv:1205.3005)."}, "notes": ["The bands, and so the gap, were made self-consistent with spin–orbit coupling, with no atom moved.", "The crystal has an inversion, which with time reversal keeps every level twofold, so no band's spins are split.", "Coordinates of k are in the reciprocal axes of the conventional cell.", "The remaining notes are on the crystal's structure and ground state.", "In a crystal of molecules, the gap in r²SCAN+rVV10 was typically 35 to 45% narrower than by G₀W₀ in our tests."], "values": {"r²SCAN_gap_without_the_coupling_eV": 3.18, "r²SCAN_gap_with_the_coupling_eV": 3.18, "valence_top_at": "near k = (−0.48, 0.54, 0.05)", "conduction_bottom_at": "near k = (0.13, 0.29, −0.5)", "valence_spin_splitting_meV": 0, "valence_spin_splitting_coefficient_α_eV_Å": 0, "conduction_spin_splitting_meV": 0, "conduction_spin_splitting_coefficient_α_eV_Å": 0}, "structure": {"cell": {"a": 4.631, "b": 11.307, "c": 12.069, "alpha": 102.53, "beta": 99.54, "gamma": 93.65}, "sites": [["N", "2i", 0.1841, 0.1964, 0.8556], ["H", "2i", 0.021, 0.7893, 0.1271], ["H", "2i", 0.0863, 0.0327, 0.7308], ["H", "2i", 0.1651, 0.4924, 0.3387], ["H", "2i", 0.1492, 0.5822, 0.1682], ["H", "2i", 0.2028, 0.6714, 0.6071], ["H", "2i", 0.2263, 0.4316, 0.5435], ["H", "2i", 0.2578, 0.9631, 0.4337], ["H", "2i", 0.2689, 0.2777, 0.3236], ["H", "2i", 0.2562, 0.4594, -0.0136], ["H", "2i", 0.4055, 0.338, 0.7048], ["H", "2i", 0.4373, 0.1105, 0.7436], ["H", "2i", 0.4451, 0.8677, 0.5951], ["Hg", "1a", 0, 0, 0], ["C", "2i", 0.085, 0.1813, 0.6463], ["C", "2i", 0.1167, 0.3457, 0.5486], ["C", "2i", 0.1231, 0.712, 0.5358], ["C", "2i", 0.1549, 0.8758, 0.4383], ["C", "2i", 0.205, 0.1228, 0.7428], ["C", "2i", 0.2187, 0.2929, 0.6393], ["C", "2i", 0.2129, 0.4391, 0.259], ["C", "2i", 0.2048, 0.4897, 0.1635], ["C", "2i", 0.2589, 0.8228, 0.529], ["C", "2i", 0.2751, 0.3194, 0.2512], ["C", "2i", 0.2649, 0.4207, 0.0614], ["C", "2i", 0.3375, 0.2497, 0.1492], ["C", "2i", 0.337, 0.302, 0.054], ["C", "2i", 0.4119, 0.2318, 0.9438], ["O", "2i", 0.3318, 0.7892, 0.0626], ["S", "2i", 0.4059, 0.0961, 0.1438]], "relaxed_in": "r²SCAN+rVV10", "starting_structure": "a measured one from the Crystallography Open Database"}, "ground_state": {"method": "r²SCAN+rVV10", "program": "dft", "energy_above_hull_meV_per_atom": 176, "magnetic_order": "none"}, "notes_on_the_results": {"notes": ["Without the coupling, neither edge is a threefold level that lies clear of the other bands, so no split-off energy is given.", "The remaining notes are on the crystal's structure and ground state.", "Its volume ends 7% smaller than in the measured structure from which it began. The calculation leaves out thermal and zero-point expansion."]}, "run_times": {"this_property": ["r²SCAN single point, 2 runs (59 atoms): 8 s (20 k-points) and 32 s (72 k-points) on 16 vCPUs (Intel Xeon).", "r²SCAN single point with band energies, 3 runs (59 atoms, 20 k-points): from 12 s (bands at 15 k-points) to 43 s (bands at 66 k-points) on 16 vCPUs (Intel Xeon), summing to 79 s.", "r²SCAN+SOC single point with band energies (59 atoms, 20 k-points, with a search for the band edges over many further k-points): 31 s on 16 vCPUs (Intel Xeon).", "Together these used 40 vCPU-minutes."]}}